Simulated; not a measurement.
{"formula": "Tl2Te3", "space_group": "C2/c", "property": "electronic permittivity and Born charges", "method": {"name": "HSE06 perturbation theory, with the ions held, on the structure from r²SCAN+rVV10", "program": "dft", "known_error": "In our tests of HSE06 on 19 crystals without moments, the electronic permittivity was typically 2% from the measured one, and at worst 35% too low."}, "notes": ["The indices and the reflectance, at normal incidence, hold well below the gap and above the vibrations, and the polarisability is by Clausius and Mossotti's relation. A single permittivity is a mean over directions, and the single index and the reflectance follow from the mean electronic permittivity. The principal indices are listed lowest first, and the birefringence is their spread.", "Tensors have x along a and y in the plane of a and b, and a Born tensor is that of the atom at its site's listed position, with a row for each direction of the field. An element's sites are numbered in the structure's order.", "The structure's stability wasn't tested in HSE06.", "The values leave out spin–orbit coupling.", "The remaining notes are on the crystal's structure and ground state.", "Without spin–orbit coupling, a narrow gap in r²SCAN+rVV10 of a compound of Sb, Te, Hg or Tl can be too wide as well as too narrow.", "With spin–orbit coupling a gap in r²SCAN+rVV10 is usually too narrow, so it needn't be nearer the real one than the gap without."], "caution": "Some of these results are doubtful; see the notes after them.", "values": {"electronic_permittivity": 16.6, "refractive_index": 4.08, "principal_refractive_indices": [3.813, 3.948, 4.443], "birefringence": 0.629, "reflectance_below_the_gap": 0.367, "electronic_polarisability_Å3_per_formula_unit": 33.4, "electronic_permittivity_tensor": [[19.6, 0, 0.7], [0, 14.5, 0], [0.7, 0, 15.7]], "born_charges_e": [{"site": "Tl", "mean": 2.6, "tensor": [[2.24, -0.69, -0.27], [-0.7, 3.41, 0.26], [-0.4, -0.12, 2.16]]}, {"site": "Te1", "mean": -1.11, "tensor": [[-1.78, 0, 5.22], [0, -3.5, 0], [3.75, 0, 1.95]]}, {"site": "Te2", "mean": -2.05, "tensor": [[-1.35, -1.06, -2.34], [-1.1, -1.66, 0.39], [-1.48, 0.34, -3.13]]}]}, "structure": {"cell": {"a": 13.274, "b": 6.563, "c": 7.997, "beta": 106.7}, "sites": [["Tl", "8f", 0.107, 0.1559, 0.4493], ["Te", "4e", 0, 0.6389, 0.25], ["Te", "8f", 0.1822, 0.3557, 0.0786]], "relaxed_in": "r²SCAN+rVV10", "starting_structure": "a calculated one from the Materials Project"}, "ground_state": {"method": "r²SCAN+rVV10", "program": "dft", "energy_above_hull_meV_per_atom": 0, "magnetic_order": "none"}, "notes_on_the_results": {"notes": ["Where the gap without exact exchange is narrow or closed, as it is here, HSE06's electronic permittivity can be far off.", "The remaining notes are on the crystal's structure and ground state.", "Only estimates put some other structures of this formula higher, so one may still be lower. They rest partly on a stored DFT result in the DFT code's r²SCAN, shifted by a fit to the scale of the DFT code's r²SCAN+rVV10, and partly on a structure that a learned potential relaxed, and DFT didn't."]}, "run_times": {"this_property": ["HSE06 single point (10 atoms, 30 k-points): 23 s on 16 vCPUs (AMD EPYC).", "HSE06 DFPT permittivity and Born charges with their ground state (10 atoms, 30 k-points, further k-points of its own for the field's response): 5.7 min on 32 vCPUs (AMD EPYC).", "Together these used 3.2 vCPU-hours."]}}